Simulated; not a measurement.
{"formula": "Ba2GaRuO6", "space_group": "Fm-3m", "property": "Mössbauer parameters", "of": {"nucleus": "99Ru"}, "method": {"name": "r²SCAN", "program": "dft", "known_error": "In our tests its isomer shifts missed 11 measured ones by 0.06 mm/s on average, of a range of 1.9."}, "notes": ["The parameters are for atoms at rest. Velocities are for the γ ray of 89.4 keV. The coupling is eQVzz, for the excited level's tabulated quadrupole moment Q of +231 mb (Stone, IAEA, INDC(NDS)-0833, 2021).", "The hyperfine field rests on the calculated magnetic order, leaves out its orbital and dipolar parts, which can be as large, and isn't given as a value. In our tests on two oxides, with parallel spins, it was 0.9 and 2.9 times the measured one.", "The isomer shift is against Ru metal, from the density at the nucleus by a straight line that is fitted to the measured shifts of 11 sites. Four of those are complex ions, which we calculated in salts of our own choice. We haven't compared this nucleus's calculated couplings with measured ones.", "The gradients are those of the magnetic state, whose order, uneven filling of the orbitals or slight distortion can give a site a gradient or an asymmetry that the structure's symmetry forbids.", "The gradient at Ru depends on how its open d shell is filled, which spin–orbit coupling, left out here, can change. In our tests on four salts of Fe with nearly degenerate d orbitals, the splittings were mostly 1.6 to 3 times too large.", "The remaining notes are on the crystal's structure and ground state.", "r²SCAN can choose the wrong magnetic order, or give one to a crystal that really has none."], "caution": "The crystal's structure or ground state is in some doubt; see the notes after the results.", "values": {"sites": {"Ru": {"isomer_shift_mm_per_s": -0.06, "quadrupole_coupling_mm_per_s": 0.0, "Vzz_1e21_V_per_m2": -0.039, "asymmetry": 0, "Vzz_axis": "along ⟨100⟩ (towards a neighbouring O)", "contact_hyperfine_field_T": null}}}, "structure": {"cell": {"a": 7.984}, "sites": [["Ba", "8c", 0.25, 0.25, 0.25], ["Ga", "4a", 0, 0, 0], ["Ru", "4b", 0.5, 0.5, 0.5], ["O", "24e", 0.2524, 0, 0]], "relaxed_in": "r²SCAN", "starting_structure": "a calculated one from the Alexandria database"}, "ground_state": {"method": "r²SCAN", "program": "dft", "energy_above_hull_meV_per_atom": 8, "magnetic_order": "antiferromagnetic"}, "notes_on_the_results": {"notes": ["At Ru the calculation gives a contact hyperfine field of size 47.2 T.", "By Löwdin's projections, Ru's d orbitals hold 6.00 electrons, and dxy + dx²−y² − (dxz + dyz)/2 − dz² is 0.00, with z along the axis of Vzz. These counts move charge from anions to cations, so they compare only between sites with like neighbours, and to about 0.03 electron. A positive imbalance makes Vzz more positive, but uneven p orbitals, which aren't counted, often outweigh it.", "The structure's symmetry would allow no gradient at Ru, but the magnetic order, or a distortion too slight to be shown, breaks that symmetry.", "The remaining notes are on the crystal's structure and ground state.", "Without a U, the gap in r²SCAN of a compound with moments on an open d shell can be several times too narrow.", "The ground state leaves out spin–orbit coupling, which is strong on Ru, and can change or remove the moments, and with them the order and any gap."]}, "run_times": {"this_property": ["r²SCAN single point with electric field gradients (20 atoms, 150 k-points, spin-polarised): 15 s on 16 vCPUs (AMD EPYC).", "r²SCAN single point (20 atoms, 150 k-points, spin-polarised): 17 s on 16 vCPUs (AMD EPYC).", "Together these used 8.5 vCPU-minutes."]}}